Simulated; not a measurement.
{"formula": "Ba5Sb2", "space_group": "C2/c", "property": "a calculation that gave no result", "of": {"calculation": "magnetocrystalline anisotropy", "settings": {"functional": "r2SCAN", "self-consistent": false}}, "method": {"name": "magnetocrystalline anisotropy, for the crystal as relaxed in r²SCAN+rVV10", "program": "dft"}, "notes": ["The remaining notes are on the crystal's structure and ground state.", "r²SCAN+rVV10 can choose the wrong magnetic order, or give one to a crystal that really has none."], "caution": "The crystal's structure or ground state is in some doubt; see the notes after the results.", "structure": {"cell": {"a": 18.626, "b": 7.759, "c": 9.26, "beta": 97.64}, "sites": [["Ba", "4e", 0, 0.1036, 0.25], ["Ba", "8f", 0.088, 0.3864, 0.9247], ["Ba", "8f", 0.2219, 0.0828, 0.3206], ["Sb", "8f", 0.1067, 0.1888, 0.5869]], "relaxed_in": "r²SCAN+rVV10", "starting_structure": "a calculated one from the Alexandria database"}, "ground_state": {"method": "r²SCAN+rVV10", "program": "dft", "energy_above_hull_meV_per_atom": 25, "magnetic_order": "ferrimagnetic", "kind_of_order_is_decided_in_this_method": false}, "notes_on_the_results": {"notes": ["The anisotropy is not settled, since second variation couldn't be solved, and self-consistent runs alone aren't made for an order of so low a symmetry. The finest k-mesh has 30 points, with a smearing of 0.05 eV.", "The remaining notes are on the crystal's structure and ground state.", "The magnetic order is undecided, since a rougher run with opposed spins, which are slight within the atomic spheres, ended near or below parallel spins and wasn't followed up.", "In its magnetic order, a distortion shifts atoms by up to 0.04 Å, which is averaged out in the structure that is given.", "In r²SCAN+rVV10, a gap as narrow as this crystal's is often half the real one, or less."]}, "run_times": {"this_calculation": ["r²SCAN single point with force-theorem magnetic anisotropy, stopped by an error (14 atoms, 30 k-points, spin-polarised): 3.5 min on 16 vCPUs (AMD EPYC).", "r²SCAN single point (14 atoms, 30 k-points, spin-polarised): 20 s on 16 vCPUs (AMD EPYC).", "pymatgen, Ewald sums of magnetic dipoles: 1 s on 4 vCPUs (AMD EPYC).", "Together these used 61 vCPU-minutes."]}}